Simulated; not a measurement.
{"formula": "Cs2TaSeBr5", "space_group": "I4mm", "property": "spin–orbit splittings at the band edges", "method": {"name": "r²SCAN with spin–orbit coupling", "program": "dft", "known_error": "In our tests on 11 semiconductors with no atom heavier than tellurium, r²SCAN's split-off energies were typically 5% under the measured ones (in Carrier and Wei, arXiv:cond-mat/0403409), while its gaps are usually too narrow, and its spin splittings have had only one test against measurement (Sakano et al., arXiv:1205.3005)."}, "notes": ["The bands, and so the gap, were made self-consistent with spin–orbit coupling, with no atom moved.", "Coordinates of k are in the reciprocal axes of the conventional cell.", "The remaining notes are on the crystal's structure and ground state.", "The gap of a halide in r²SCAN+rVV10 is typically 25 to 35% too narrow, by our tests."], "values": {"r²SCAN_gap_without_the_coupling_eV": 1.88, "r²SCAN_gap_with_the_coupling_eV": 1.79, "valence_top_at": "Γ", "conduction_bottom_at": "zone-boundary point k = (0, 0, 1)", "valence_spin_splitting_meV": 0, "valence_spin_splitting_coefficient_α_eV_Å": "under 0.05", "conduction_spin_splitting_meV": 0, "conduction_spin_splitting_coefficient_α_eV_Å": "under 0.05"}, "structure": {"cell": {"a": 7.479, "c": 10.85}, "sites": [["Cs", "4b", 0, 0.5, 0], ["Ta", "2a", 0, 0, 0.226], ["Se", "2a", 0, 0, 0.0114], ["Br", "2a", 0, 0, 0.4812], ["Br", "8c", 0.2412, 0.2412, 0.2513]], "relaxed_in": "r²SCAN+rVV10", "starting_structure": "a guess, made by putting other elements into another crystal's structure, and relaxing or resizing it with learned potentials"}, "ground_state": {"method": "r²SCAN+rVV10", "program": "dft", "energy_above_hull_meV_per_atom": 0, "magnetic_order": "none"}, "notes_on_the_results": {"notes": ["Without the coupling, neither edge is a threefold level that lies clear of the other bands, so no split-off energy is given.", "Spins at the valence edge: the band's two branches lie within 1 meV of each other. Near Γ they have no splitting that is linear in k, or one with a coefficient under 0.05 eV Å.", "Spins at the conduction edge: the band's two branches lie within 1 meV of each other. Near the zone-boundary point k = (0, 0, 1) they have no splitting that is linear in k, or one with a coefficient under 0.05 eV Å. The fit gives about 0.027, which is too small to be resolved here."]}, "run_times": {"this_property": ["r²SCAN single point, 2 runs (9 atoms): 10 s (3×3×3 k-mesh) and 15 s (5×5×5 k-mesh) on 4 vCPUs (Intel Xeon).", "r²SCAN single point with band energies, 2 runs (9 atoms, 3×3×3 k-mesh): 5 s (bands at 6 k-points) and 10 s (bands at 43 k-points) on 4 vCPUs (AMD EPYC).", "r²SCAN+SOC single point with band energies (9 atoms, 3×3×3 k-mesh, with a search for the band edges over many further k-points): 20 s on 16 vCPUs (Intel Xeon).", "Together these used 8.0 vCPU-minutes."]}}